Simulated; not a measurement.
{"formula": "NH4ReO4", "space_group": "I4_1/a", "property": "spin–orbit splittings at the band edges", "method": {"name": "r²SCAN with spin–orbit coupling", "program": "dft", "known_error": "In our tests on 11 semiconductors with no atom heavier than tellurium, r²SCAN's split-off energies were typically 5% under the measured ones (in Carrier and Wei, arXiv:cond-mat/0403409), while its gaps are usually too narrow, and its spin splittings have had only one test against measurement (Sakano et al., arXiv:1205.3005)."}, "notes": ["The bands, and so the gap, were made self-consistent with spin–orbit coupling, with no atom moved.", "The crystal has an inversion, which with time reversal keeps every level twofold, so no band's spins are split.", "The remaining notes are on the crystal's structure and ground state.", "In a crystal of molecules, the gap in r²SCAN+rVV10 was typically 35 to 45% narrower than by G₀W₀ in our tests."], "structure": {"origin_choice": 2, "cell": {"a": 5.965, "c": 12.152}, "sites": [["N", "4a", 0, 0.25, 0.125], ["H", "16f", 0.0478, 0.1192, 0.1747], ["Re", "4b", 0, 0.25, 0.625], ["O", "16f", 0.1293, 0.4501, 0.7062]], "relaxed_in": "r²SCAN+rVV10", "starting_structure": "a measured one, of the deuterated compound, from the Crystallography Open Database"}, "values": {"r²SCAN_gap_without_the_coupling_eV": 4.64, "r²SCAN_gap_with_the_coupling_eV": 4.6, "valence_top_at": "Γ", "conduction_bottom_at": "Γ", "valence_spin_splitting_meV": 0, "valence_spin_splitting_coefficient_α_eV_Å": 0, "conduction_spin_splitting_meV": 0, "conduction_spin_splitting_coefficient_α_eV_Å": 0}, "ground_state": {"method": "r²SCAN+rVV10", "program": "dft", "energy_above_hull_meV_per_atom": 0, "magnetic_order": "none"}, "notes_on_the_results": {"notes": ["Without the coupling, neither edge is a threefold level that lies clear of the other bands, so no split-off energy is given."]}, "run_times": {"this_property": ["r²SCAN single point, 2 runs (20 atoms): 9 s (4×4×4 k-mesh) and 24 s (200 k-points) on 4 vCPUs (Intel Xeon).", "r²SCAN single point with band energies (20 atoms, 4×4×4 k-mesh, bands at 62 k-points): 10 s on 16 vCPUs (Intel Xeon).", "r²SCAN single point with band energies (20 atoms, 4×4×4 k-mesh, bands at 3 k-points): 10 s on 4 vCPUs (Intel Xeon).", "r²SCAN+SOC single point with band energies (20 atoms, 4×4×4 k-mesh, with a search for the band edges over many further k-points): 15 s on 16 vCPUs (Intel Xeon).", "Together these used 9.5 vCPU-minutes."]}}